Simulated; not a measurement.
{"formula": "Mn2Al3Si3O11(OH)3", "space_group": "P2_1/m", "property": "relaxed structure and ground state", "method": {"name": "r²SCAN+rVV10", "program": "dft", "in_general": "The crystal is relaxed with density functional theory in a plane-wave PAW code, using r²SCAN+rVV10, with spin. That is r²SCAN, a meta-GGA functional, with the nonlocal rVV10 term for dispersion forces. DFT starts from a learned potential's guess (PET-MAD or PET-OMat) where that lies near the starting structure, and from the starting structure too where the guess goes far. A few collinear magnetic orders are tried wherever a moment survives, and the relaxation keeps the starting symmetry unless such an order lowers it. All this is at 0 K, for perfectly ordered crystals, without zero-point energy, spin–orbit coupling or a Hubbard U.", "caveats": ["This is ideal sursassite. The mineral also holds some Ca, Mg and Fe."]}, "structure": {"cell": {"a": 8.611, "b": 5.732, "c": 9.651, "beta": 109.06}, "sites": [["Mn", "2e", 0.2455, 0.25, 0.328], ["Mn", "2e", 0.3356, 0.25, 0.6877], ["Al", "2a", 0, 0, 0], ["Al", "2b", 0.5, 0, 0], ["Al", "2c", 0, 0, 0.5], ["H", "2e", 0.055, 0.25, 0.7337], ["H", "2e", 0.2092, 0.25, 0.9689], ["H", "2e", 0.4462, 0.25, 0.1769], ["Si", "2e", 0.6553, 0.25, 0.4878], ["Si", "2e", 0.7067, 0.25, 0.8054], ["Si", "2e", 0.807, 0.25, 0.1946], ["O", "2e", 0.0591, 0.25, 0.6316], ["O", "2e", 0.0889, 0.25, 0.9236], ["O", "2e", 0.4114, 0.25, 0.0673], ["O", "2e", 0.492, 0.25, 0.35], ["O", "2e", 0.5722, 0.25, 0.8938], ["O", "2e", 0.5888, 0.25, 0.6317], ["O", "2e", 0.9118, 0.25, 0.0815], ["O", "2e", 0.9508, 0.25, 0.3603], ["O", "4f", 0.1847, 0.5156, 0.1692], ["O", "4f", 0.2289, 0.5131, 0.5004], ["O", "4f", 0.3091, 0.5214, 0.8315]], "relaxed_in": "r²SCAN+rVV10", "starting_structure": "a measured one from the Crystallography Open Database", "before_relaxation": {"space_group": "P2_1/m", "cell": {"a": 8.709, "b": 5.794, "c": 9.779, "beta": 108.95}, "sites": [["Mn", "2e", 0.2283, 0.25, 0.3252], ["Mn", "2e", 0.33, 0.25, 0.6869], ["Al", "2a", 0, 0, 0], ["Al", "2b", 0.5, 0, 0], ["Al", "2c", 0, 0, 0.5], ["H", "2e", 0.06, 0.25, 0.731], ["H", "2e", 0.2068, 0.25, 0.966], ["H", "2e", 0.44, 0.25, 0.176], ["Si", "2e", 0.6545, 0.25, 0.4941], ["Si", "2e", 0.7065, 0.25, 0.8067], ["Si", "2e", 0.8072, 0.25, 0.1917], ["O", "2e", 0.0627, 0.25, 0.631], ["O", "2e", 0.0879, 0.25, 0.9272], ["O", "2e", 0.4152, 0.25, 0.0706], ["O", "2e", 0.4888, 0.25, 0.3565], ["O", "2e", 0.5714, 0.25, 0.8935], ["O", "2e", 0.5893, 0.25, 0.6366], ["O", "2e", 0.9141, 0.25, 0.0807], ["O", "2e", 0.9487, 0.25, 0.3515], ["O", "4f", 0.1858, 0.5177, 0.1668], ["O", "4f", 0.2399, 0.5132, 0.4995], ["O", "4f", 0.3093, 0.5246, 0.837]]}}, "values": {"volume_Å3_per_atom": 9.0, "density_g_per_cm3": 3.7, "formation_energy_eV_per_atom": -2.655, "cohesive_energy_eV_per_atom": 5.84, "band_gap_eV": 3.65, "least_direct_gap_eV": 3.65, "magnetic_order": "antiferromagnetic", "net_spin_moment_μB_per_formula_unit": 0.0, "largest_atomic_spin_moment_μB": 4.23}, "measured": ["The calculation began from the structure of COD 9013690 (Nagashima et al., American Mineralogist, 2009, doi:10.2138/am.2009.3223)."], "notes_on_the_results": {"notes": ["Relaxed Mn₂Al₃Si₃O₁₁(OH)₃: space group P2_1/m, 50 atoms in the primitive cell, 9.00 Å³ per atom, 3.70 g/cm³", "Neighbours: Mn1 has 6 O (5 at 2.06 to 2.28 and 1 at 2.66 Å) [MnO₆ octahedron, uneven bonds, angles 68 to 103°; 1 more O at 3.07 Å]. Mn2 has 7 O at 2.15 to 2.41 Å. Al1 and Al2 have 6 O at 1.84 to 1.98 Å [AlO₆ octahedron, angles 82 to 98°]. Al3 has 6 O (2 at 1.87, 2 at 1.92 and 2 at 1.97 Å) [AlO₆ octahedron, angles 82 to 98°]. H1 has 1 O at 1.00 Å, and faces 1 O at 1.76 Å (O–H···O 169°). H2 and H3 have 1 O at 0.98 to 1.00 Å, and face 1 O at 1.59 to 1.69 Å (O–H···O 173 to 177°). Si1, Si2 and Si3 have 4 O at 1.59 to 1.67 Å [SiO₄ tetrahedron, angles 103 to 114°]. O1 has 1 H at 1.00 Å, 2 Al at 1.87 Å (Al–O–Al 100°) and 1 Mn at 2.26 Å. O2 and O3 have 1 H at 0.98 to 1.00 Å and 2 Al at 1.84 to 1.88 Å (Al–O–Al 99 to 102°). O4 has 1 H at 1.59 Å on another atom, 1 Si at 1.59 Å and 1 Mn at 2.06 Å (Si–O–Mn 133°). O5 has 1 Si at 1.65 Å, 2 Al at 1.98 Å and 1 Mn at 2.34 Å. O6 has 2 Si at 1.65 and 1.67 Å (126° apart) and 1 Mn at 2.41 Å. O7 has 1 Si at 1.63 Å and 2 Al at 1.91 Å. O8 has 1 Si at 1.67 Å, 2 Al at 1.92 Å and 1 Mn at 2.66 Å. O9 and O11 have 1 Si at 1.61 to 1.62 Å, 1 Al at 1.87 to 1.90 Å (Si–O–Al 117 to 120°) and 1 Mn at 2.10 to 2.15 Å. O10 has 1 Si at 1.67 Å, 1 Al at 1.97 Å (Si–O–Al 127°) and 2 Mn at 2.28 and 2.30 Å. The shortest Al–Al distance is 2.87 Å, Si–Si 2.95 Å, Al–Si 2.98 Å, Mn–Si 3.02 Å, Mn–Al 3.20 Å and Mn–Mn 3.30 Å.", "Formation energy: −2.655 eV per atom, from antiferromagnetic δ-Mn (space group Im-3m, lower in r²SCAN+rVV10 than its usual form), fcc Al (space group Fm-3m), H₂ molecules, Si (space group Fd-3m) and O₂ molecules.", "Magnetism: antiferromagnetic, with no net moment. Spins are opposed in all of the Mn1–Mn2 pairs at 3.30 Å and in half at 4.65 Å. The moments within atomic spheres, whose radii are about 0.4 of each atom's shortest bond and so grow with it, are Mn1 ±4.13, Mn2 ±4.23, O4 ±0.04 μB.", "This is the lowest state found from 22 collinear starts. On the structure relaxed from parallel spins, rougher runs with fewer k-points give the states these energies in meV per Mn, by the share of Mn1–Mn2 pairs that are opposed: this order (all at 3.30 Å, half at 4.65 Å, half at 5.73 Å and all at 6.47 Å), −6.0; all at 3.30 Å, half at 4.65 Å, half at 5.73 Å and none at 6.47 Å, −6.0; all at 3.30 Å, none at 4.65 Å, none at 5.73 Å and all at 6.47 Å, −5.0; all at 3.30 Å, all at 4.65 Å, none at 5.73 Å and none at 6.47 Å, −4.6; parallel, 0. With the full k-points, and relaxed only where that promised a gain, this state lies 6.0 meV per Mn below parallel spins. Relaxing this order promised next to no gain, so its structure is the one to which the parallel start relaxed. The list leaves out further states, from −4.6 up.", "Band gap (r²SCAN+rVV10): 3.65 eV, direct. That is in the zone of the magnetic cell, which is twice as large as the crystal's primitive cell and folds its bands."]}, "run_times": {"this_calculation": ["The learned potential PET-OMat, first guess at the structure, which DFT may not use (50 atoms): 17 s on 4 vCPUs (AMD EPYC).", "r²SCAN+rVV10 single point, 29 runs (spin-polarised): from 8 s (50 atoms, 18 k-points, light settings) to 2.0 min (100 atoms, 48 k-points) on 16 vCPUs, summing to 12 min.", "r²SCAN+rVV10 relaxation (50 atoms, 24 k-points, spin-polarised, 6 steps): 27 s on 16 vCPUs (Intel Xeon).", "r²SCAN+rVV10 single point with band energies, 2 runs (100 atoms, 48 k-points, spin-polarised): 2.5 min (bands at 25 k-points) and 14 min (bands at 80 k-points) on 16 vCPUs.", "Together these used 7.7 vCPU-hours."]}}